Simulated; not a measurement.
{"formula": "TlAg2RuCl8", "space_group": "P2/m", "property": "effective masses", "method": {"name": "r²SCAN+rVV10 without spin–orbit coupling or phonons, as the bare bands' conductivity masses, averaged over each edge's carriers at 300 K", "program": "The DFT code and BoltzTraP2 26.3.1"}, "notes": ["A carrier's mass is the harmonic mean over directions.", "The distance to the next band is the least at one k-point, among the states within 0.1 eV of the edge.", "Spin–orbit coupling on its heavy atoms can change the masses markedly.", "The moments are held in their order, which a real crystal may have lost at 300 K. Another order, even of nearly the same energy, can halve or double a heavy mass.", "Values are capped at 50 mₑ. A heavier mass is only rough, and the interpolation's noise can make it far too light.", "The remaining notes are on the crystal's structure and ground state.", "Without a U, the gap in r²SCAN+rVV10 of a compound with moments on an open d shell can be several times too narrow.", "The magnetic orders were compared without spin–orbit coupling, which is strong on Ru, and can change which is lowest.", "r²SCAN+rVV10 can choose the wrong magnetic order, or give one to a crystal that really has none."], "caution": "Some of these results are doubtful; see the notes after them.", "values": {"electron_mass_mₑ": 15, "electron_masses_by_direction_mₑ": {"at 11° from [101]": 6.8, "at 8° from [10−1]": 27, "along b": "over 50"}, "electron_density_of_states_mass_mₑ": 12, "effective_density_of_conduction_states_at_300_K_per_cm3": 1e+21, "distance_to_the_next_conduction_band_of_its_spin_eV": 0.13, "hole_mass_mₑ": 1.5, "hole_masses_by_direction_mₑ": {"at 2° from [101]": 0.8, "along b": 1.4, "at 5° from [10−1]": 17}, "hole_density_of_states_mass_mₑ": 2.3, "effective_density_of_valence_states_at_300_K_per_cm3": 9e+19, "distance_to_the_next_valence_band_of_its_spin_eV": 0.25}, "structure": {"cell": {"a": 5.897, "b": 7.727, "c": 6.211, "beta": 92.32}, "sites": [["Tl", "1a", 0, 0, 0], ["Ag", "2l", 0.5, 0.2629, 0.5], ["Ru", "1b", 0, 0.5, 0], ["Cl", "2m", 0.261, 0, 0.3414], ["Cl", "2n", 0.2303, 0.5, 0.3184], ["Cl", "4o", 0.2257, 0.2792, 0.8563]], "relaxed_in": "r²SCAN+rVV10", "starting_structure": "a calculated one from the Alexandria database"}, "ground_state": {"method": "r²SCAN+rVV10", "program": "dft", "energy_above_hull_meV_per_atom": 23, "magnetic_order": "antiferromagnetic"}, "notes_on_the_results": {"notes": ["Electrons: 6.80 mₑ at 11° from [101], 26.9 at 8° from [10−1] and 89 along b, with a harmonic mean of 15.3. Their density-of-states mass, with all bands and valleys, is 11.6 mₑ. At the edge's own wavevector, the next band of its spin lies 0.17 eV higher. Among the states within 0.1 eV of the edge, that vertical distance falls to about 0.13 eV.", "The gap of these bands, 0.23 eV, is well under HSE06's, 1.18, so their edges may be other states than the real ones, or have other shapes.", "The magnetic cell is twice as large as the crystal's primitive cell. That folds the bands, so the next band can be the same one, brought from another wavevector.", "The remaining notes are on the crystal's structure and ground state.", "The crystal's strongest bonds, judged by their lengths, formed layers before its relaxation, and now form a three-dimensional network."], "on_the_method": {"known_error": "We have no test on magnets or on bands as narrow as its electrons', whose masses depend strongly on the functional, and whose real carriers often hop as small polarons."}}, "run_times": {"this_property": ["r²SCAN+rVV10 single point with band energies, 5 runs (24 atoms, 90 k-points, spin-polarised): from 46 s (bands at 39 k-points) to 6.6 min (bands at 320 k-points) on 16 vCPUs (Intel Xeon), summing to 17 min.", "BoltzTraP2, band interpolation and Boltzmann transport (24 atoms, 10 bands, 536 irreducible k-points): 6 s on 4 vCPUs (Intel Xeon).", "Together these used 4.5 vCPU-hours."]}}